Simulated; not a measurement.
{"subject": "A step of wet etching: the Si–N bond of Si(NH₂)–NH at a corner of the cage Si₄(NH)₆, whose other corners bear H, attacked in water by water, helped by H₃PO₄, with 3 further water molecules", "context": "The cluster is a free molecule that stands for one site of silicon nitride, with no lattice to hold it. The etchant is met in hot phosphoric acid. Clusters and etchants are crossed systematically, so this needn't be a workable etch, and one step's rate isn't a film's etch rate.", "cluster_smiles": "N[Si:1]12N[SiH]3N[SiH](N[SiH](N3)[NH:2]1)N2", "etchant_smiles": "[OH2:3].OP(O)(O)=O", "numbered_atoms": "1 is the centre, 2 leaves it, and 3 or an atom like it attacks. Protons on N, O, S and halogens are free to move, so the names are of the starting forms.", "total_charge": 0, "method": {"search": "A learned potential (OrbMol-v2), with a correction for the solvent that we fitted to DFT, searched at random for the complexes, intermediates and saddles, with protons passing directly or by way of the other molecules. It kept only paths on which the named etchant breaks the named bond, though a water may bind the centre too, and which leave the cluster's other bonds whole. So an attack by another of the molecules, on another bond or on a capping group may be faster. Most of that search ran on a quicker network that we taught to copy the potential, which then refined the lowest. All structures are closed shells, so no path by way of radicals, or of the solid's own electrons and holes, was searched.", "structures_and_vibrations": "B3LYP-D4 in PySCF, in a C-PCM continuum of water with SMD's radii (but at least 2 Å for metals), then converged the lowest candidates, followed each saddle downhill to both its ends by relaxations in short steps, and gave the vibrations, by differences of its forces. Its basis is def2-SVP on H to F, and def2-TZVP on heavier atoms without the main groups' f functions, with diffuse functions on N, chalcogens and halogens. Every structure, vibration and energy here is from DFT or beyond. ", "energies": "Final energies are single points by PySCF, in the def2-TZVPD basis with density fitting, in SMD's continuum of water at 25 °C, with SMD18's radii for Br and I and at least 2 Å for each metal. Elements past Kr have def2's scalar-relativistic core potentials, and there is no other relativity, no spin–orbit coupling and no counterpoise correction. The second continuum is C-PCM, with 1.2 times the van der Waals radii (1.32 Å for H, and at least 2.4 Å for metals) and no surface tensions. The values in a vacuum are on the same structures. There most ions with two or more negative charges don't bind their last electrons, which only the basis holds in. CCSD(T) is a composite estimate of its basis limit in a vacuum, with ωB97M-V's solvation energy added: Hartree–Fock in quadruple zeta, MP2's correlation extrapolated from triple and quadruple zeta (both by PySCF), and Psi4's DLPNO-CCSD(T) less its local MP2 in triple zeta, with its normal cut-offs, but for a tight one on pairs and looser ones on triples. The bases are jun-cc-pV(n+d)Z for H, B to F and Al to Cl, cc-pwCVnZ for the d block, and aug-cc-pwCVnZ less its highest diffuse shell for the heavier p block, with core potentials from Cu on. The d block's outer cores and the heavier p block's d shells are correlated, and other cores are frozen. On 14 small reactions of ours, the local approximation was 0.014 eV (0.6% of their mean size) from canonical CCSD(T) on average, and at most 0.04 eV (3%), and bound every complex a little too weakly.", "charges_and_bond_orders": "Charges, Wiberg's bond orders (both in intrinsic atomic orbitals) and frontier levels are ωB97M-V's in SMD. Atoms are numbered by their lines in that point's own structure, and angles are in degrees.", "free_energies": "A free energy adds to each method's energy the zero-point and thermal terms of a rigid rotor and harmonic oscillator, with Grimme's free-rotor entropy for soft modes, at 1 mol/L. Each state is the lowest arrangement that was found for it, with no symmetry number or entropy of conformers, so values are for one bond. Changes of conformer and of hydrogen bonds, the moves of protons away from an intermediate's centre or within the reactants' and products' complexes, and a metal's uptake of water are all taken to be fast.", "barriers_and_rates": "The barrier is the largest rise in free energy along the path, from the separate reactants, their complex, or any intermediate that is reached before that rise's top. B3LYP-D4, with estimated thermal terms, judges which minima off the path are so reached. But where such a minimum seemed deep enough to raise the barrier, and its way in lay within about 30 kJ/mol of that top, ωB97M-V at 25 °C settles it for all methods. Every method's barrier is along the path that is lowest by ωB97M-V, which needn't be its own lowest. Rates are Eyring's, with no tunnelling or recrossing. The continuum is that of pure water at 25 °C at every temperature, which is a rough stand-in for a hot or concentrated bath, and its own entropy is counted in the energy. Bringing molecules together costs a gas's entropy here, so a barrier from the separate reactants probably grows too fast with temperature, by roughly 15 kJ/mol in 100 K, and these rates give no reliable activation energy."}, "known_errors": "These calculations missed their check against measurements, in every method. On 31 measured rates of molecules in water, ωB97M-V's barriers are 13 kJ/mol (17%) off on average, which is over a hundredfold in rate. It orders 49 of 53 clearly different pairs of molecules' rates rightly, but its differences are about as far off as the measured ones are large. Against 19 etch rates of Si, Ge and their compounds, each taken as one site's barrier, it's 27 kJ/mol (30%) off, and orders only 16 of 21 clear pairs rightly, so it doesn't predict selectivities. Its 22 activation energies are 30 kJ/mol (51%) too low on average. No molecule tested an oxidation, fluoride's attack on Si, or any bond of Si or Ge but Si–O, and nothing tested HfO₂, ZrO₂, a low-k film or any III–V compound but AlN. For Si–N bonds, ωB97M-V's barriers are 38 kJ/mol (40%) too low on average against six etch rates of silicon nitride, and they wrongly make it faster than silica in dilute HF. Water's own path also runs in such a bath, so a barrier above water's doesn't mean that this etchant slows the step. In our own tests, three new searches in place of the one, with an earlier and less thorough way of following them up, moved 102 barriers by 4 kJ/mol (6%) on average, 13 of them by over 10, and by at most 26. Converging and vibrating the structures again in a triple-zeta basis on every atom moved 21 smaller cases' barriers by 1.2 kJ/mol (1.4%) on average, and by at most 4. The forces leave out the grid's response. Adding it, on a finer grid, moved 34 structures' free energies by 0.3 kJ/mol on average (0.4% of a typical barrier), and by at most 3.", "separate_reactants": {"about": "The zero of every level is the cluster alone at 1 mol/L, and the etchant together with its waters at 1 mol/L, each in the continuum.", "cluster": {"centre": "Si2", "centre's_charge": 1.72, "centre's_neighbours": [{"atoms": "Si2–N10", "group": "NH(Si), which leaves", "length_ang": 1.747, "bond_order": 0.74, "charge": -1.2, "hydrogen_bonds_accepted": 0}, {"atoms": "Si2–N1", "group": "NH₂", "length_ang": 1.701, "bond_order": 0.87, "charge": -1.03, "hydrogen_bonds_accepted": 0, "angle_from_the_leaving_atom": 111}, {"atoms": "Si2–N3", "group": "NH(Si)", "length_ang": 1.753, "bond_order": 0.73, "charge": -1.2, "hydrogen_bonds_accepted": 0, "angle_from_the_leaving_atom": 109}, {"atoms": "Si2–N11", "group": "NH(Si)", "length_ang": 1.746, "bond_order": 0.74, "charge": -1.21, "hydrogen_bonds_accepted": 0, "angle_from_the_leaving_atom": 104}], "highest_filled_eV": -9.176, "lowest_empty_eV": 0.731}, "etchant_with_its_waters": {"molecules": "H₃PO₄ + 4 H₂O", "highest_filled_eV": -11.133}}, "mechanism": "associative: the centre takes a new group, and the bond breaks afterwards", "lowest_path_found": [{"point": "the reactants' complex", "molecules": "Si₄H₁₂N₇⁺ + H₂PO₄⁻ + 4 H₂O", "free_energy_at_25_C_kJ_per_mol": {"ωB97M-V": -4.1, "PBE0-D3(BJ)": -18.6, "r²SCAN-D4": -9.5, "ωB97M-V in C-PCM": 6.9}, "energy_without_thermal_terms_by_ωB97M-V_kJ_per_mol": -70.3, "centre": "Si2", "centre's_charge": 1.74, "centre's_neighbours": [{"atoms": "Si2–N10", "group": "NH(Si), which leaves", "length_ang": 1.735, "bond_order": 0.77, "charge": -1.17, "hydrogen_bonds_accepted": 1}, {"atoms": "Si2–N1", "group": "NH₂", "length_ang": 1.702, "bond_order": 0.86, "charge": -1.0, "hydrogen_bonds_accepted": 1, "angle_from_the_leaving_atom": 120}, {"atoms": "Si2–N3", "group": "NH₂(Si)", "length_ang": 1.824, "bond_order": 0.6, "charge": -0.99, "hydrogen_bonds_accepted": 0, "angle_from_the_leaving_atom": 103}, {"atoms": "Si2–N11", "group": "NH(Si)", "length_ang": 1.712, "bond_order": 0.82, "charge": -1.19, "hydrogen_bonds_accepted": 0, "angle_from_the_leaving_atom": 108}]}, {"point": "saddle 1", "what": "Between the two ends of its descents, Si2–O19 forms.", "unstable_mode_per_cm": "58i", "that_mode_mostly_changes": ["Si2–O19"], "free_energy_at_25_C_kJ_per_mol": {"PBE0-D3(BJ)": 1.6, "r²SCAN-D4": 6.5, "LC-ωPBE-D3(BJ)": -0.6, "ωB97M-V in C-PCM": 24.7}, "energy_without_thermal_terms_by_ωB97M-V_kJ_per_mol": -63.0, "centre": "Si2", "centre's_charge": 1.72, "centre's_neighbours": [{"atoms": "Si2–N10", "group": "NH₂(Si), which leaves", "length_ang": 1.86, "bond_order": 0.58, "charge": -0.97, "hydrogen_bonds_accepted": 0}, {"atoms": "Si2–N1", "group": "NH₂", "length_ang": 1.716, "bond_order": 0.84, "charge": -0.98, "hydrogen_bonds_accepted": 1, "angle_from_the_leaving_atom": 101}, {"atoms": "Si2–N3", "group": "NH(Si)", "length_ang": 1.742, "bond_order": 0.75, "charge": -1.17, "hydrogen_bonds_accepted": 1, "angle_from_the_leaving_atom": 99}, {"atoms": "Si2–N11", "group": "NH(Si)", "length_ang": 1.72, "bond_order": 0.8, "charge": -1.18, "hydrogen_bonds_accepted": 0, "angle_from_the_leaving_atom": 100}, {"atoms": "Si2–O19", "group": "OH₂", "length_ang": 2.662, "bond_order": 0.11, "charge": -0.81, "hydrogen_bonds_accepted": 0, "angle_from_the_leaving_atom": 179}]}, {"point": "intermediate 1", "what": "an adduct", "molecules": "Si₄H₁₄N₇O⁺ + H₂PO₄⁻ + 3 H₂O", "free_energy_at_25_C_kJ_per_mol": {"ωB97M-V": -1.0}, "energy_without_thermal_terms_by_ωB97M-V_kJ_per_mol": -84.6, "note": "It's the same molecule as intermediate 3, but for its conformer and any protons away from the centre, with a like group named as the one that leaves. So no saddle need be crossed between them.", "centre": "Si2", "centre's_charge": 1.69, "centre's_neighbours": [{"atoms": "Si2–N10", "group": "NH₂(Si), which leaves", "length_ang": 2.002, "bond_order": 0.45, "charge": -0.96, "hydrogen_bonds_accepted": 0}, {"atoms": "Si2–N1", "group": "NH₂", "length_ang": 1.738, "bond_order": 0.8, "charge": -0.98, "hydrogen_bonds_accepted": 1, "angle_from_the_leaving_atom": 89}, {"atoms": "Si2–N3", "group": "NH(Si)", "length_ang": 1.773, "bond_order": 0.7, "charge": -1.16, "hydrogen_bonds_accepted": 1, "angle_from_the_leaving_atom": 91}, {"atoms": "Si2–N11", "group": "NH(Si)", "length_ang": 1.743, "bond_order": 0.76, "charge": -1.19, "hydrogen_bonds_accepted": 0, "angle_from_the_leaving_atom": 92}, {"atoms": "Si2–O19", "group": "OH₂", "length_ang": 1.918, "bond_order": 0.41, "charge": -0.72, "hydrogen_bonds_accepted": 0, "angle_from_the_leaving_atom": 177}]}, {"point": "saddle 2", "what": "Between the two ends of its descents, Si2–N10 breaks and H42 moves from O20 to O13.", "unstable_mode_per_cm": "117i", "that_mode_mostly_changes": ["Si2–N10"], "free_energy_at_25_C_kJ_per_mol": {"ωB97M-V": -0.9, "PBE0-D3(BJ)": -9.3, "r²SCAN-D4": -10.5, "LC-ωPBE-D3(BJ)": -13.5, "ωB97M-V in C-PCM": 18.0}, "energy_without_thermal_terms_by_ωB97M-V_kJ_per_mol": -71.9, "centre": "Si2", "centre's_charge": 1.72, "centre's_neighbours": [{"atoms": "Si2–N10", "group": "NH₂(Si), which leaves", "length_ang": 2.329, "bond_order": 0.26, "charge": -0.97, "hydrogen_bonds_accepted": 0}, {"atoms": "Si2–N1", "group": "NH₂", "length_ang": 1.697, "bond_order": 0.9, "charge": -1.01, "hydrogen_bonds_accepted": 0, "angle_from_the_leaving_atom": 82}, {"atoms": "Si2–N3", "group": "NH(Si)", "length_ang": 1.76, "bond_order": 0.71, "charge": -1.17, "hydrogen_bonds_accepted": 1, "angle_from_the_leaving_atom": 90}, {"atoms": "Si2–N11", "group": "NH(Si)", "length_ang": 1.722, "bond_order": 0.77, "charge": -1.18, "hydrogen_bonds_accepted": 0, "angle_from_the_leaving_atom": 87}, {"atoms": "Si2–O20", "group": "OH₂", "length_ang": 1.825, "bond_order": 0.47, "charge": -0.71, "hydrogen_bonds_accepted": 1, "angle_from_the_leaving_atom": 170}], "other_changing_bonds": [{"atoms": "O13–H42", "length_ang": 1.438, "bond_order": 0.23}, {"atoms": "O20–H42", "length_ang": 1.051, "bond_order": 0.6}]}, {"point": "the products' complex", "molecules": "Si₄H₁₅N₇O²⁺ + HPO₄²⁻ + 3 H₂O", "free_energy_at_25_C_kJ_per_mol": {"ωB97M-V": -99.5, "PBE0-D3(BJ)": -112.2, "r²SCAN-D4": -115.6, "LC-ωPBE-D3(BJ)": -116.0, "ωB97M-V in C-PCM": -78.2}, "energy_without_thermal_terms_by_ωB97M-V_kJ_per_mol": -171.3, "centre": "Si2", "centre's_charge": 1.82, "centre's_neighbours": [{"atoms": "Si2–N10", "group": "NH₃(Si), which leaves", "length_ang": 4.714, "bond_order": 0, "charge": -0.81, "hydrogen_bonds_accepted": 0}, {"atoms": "Si2–N1", "group": "NH₃", "length_ang": 1.811, "bond_order": 0.6, "charge": -0.81, "hydrogen_bonds_accepted": 0}, {"atoms": "Si2–N3", "group": "NH(Si)", "length_ang": 1.717, "bond_order": 0.78, "charge": -1.19, "hydrogen_bonds_accepted": 1}, {"atoms": "Si2–N11", "group": "NH(Si)", "length_ang": 1.7, "bond_order": 0.82, "charge": -1.2, "hydrogen_bonds_accepted": 0}, {"atoms": "Si2–O18", "group": "OH", "length_ang": 1.63, "bond_order": 0.8, "charge": -0.91, "hydrogen_bonds_accepted": 0}]}], "barrier": {"at_25_C_kJ_per_mol": {"ωB97M-V": 15.0, "PBE0-D3(BJ)": 20.2, "r²SCAN-D4": 16.0, "LC-ωPBE-D3(BJ)": 15.2, "ωB97M-V in C-PCM": 24.7}, "range_over_the_methods_kJ_per_mol": 9.7, "that_range_as_percent_of_ωB97M-V's_barrier": 64, "by_ωB97M-V_it_runs": "from the reactants' complex to saddle 1", "its_parts_by_ωB97M-V_kJ_per_mol": {"energy_in_a_vacuum": -6.9, "the_continuum": 14.2, "zero_point_energy": 4.2, "thermal_enthalpy": -3.0, "minus_T_times_entropy": 6.5}, "the_same_rise_by_the_structures'_B3LYP-D4_kJ_per_mol": 19.2}, "rates": [{"celsius": 25, "barrier_by_ωB97M-V_kJ_per_mol": 15.0, "log10_of_the_rate_per_second_with_1_mol_per_L_of_etchant": {"ωB97M-V": 10.2, "PBE0-D3(BJ)": 9.3, "r²SCAN-D4": 10.0, "LC-ωPBE-D3(BJ)": 10.1, "ωB97M-V in C-PCM": 8.5}, "log10_of_the_dilute_rate_constant_from_the_separate_reactants_by_ωB97M-V_L_per_mol_s": "so high that the reactants' meeting would limit it"}, {"celsius": 80, "barrier_by_ωB97M-V_kJ_per_mol": 22.4, "log10_of_the_rate_per_second_with_1_mol_per_L_of_etchant": {"ωB97M-V": 9.6, "PBE0-D3(BJ)": 9.7, "r²SCAN-D4": 10.2, "LC-ωPBE-D3(BJ)": 10.5, "ωB97M-V in C-PCM": 7.5}}, {"celsius": 160, "barrier_by_ωB97M-V_kJ_per_mol": 39.3, "log10_of_the_rate_per_second_with_1_mol_per_L_of_etchant": {"ωB97M-V": 8.2, "PBE0-D3(BJ)": 9.3, "r²SCAN-D4": 8.7, "LC-ωPBE-D3(BJ)": 9.6, "ωB97M-V in C-PCM": 6.5}}], "other_minima": [{"point": "intermediate 2", "what": "an adduct", "molecules": "Si₄H₁₄PN₇O₄ + 4 H₂O", "free_energy_at_25_C_kJ_per_mol": {"ωB97M-V": -22.5, "PBE0-D3(BJ)": -27.5, "r²SCAN-D4": -24.7, "LC-ωPBE-D3(BJ)": -37.5, "ωB97M-V in C-PCM": -2.3}, "energy_without_thermal_terms_by_ωB97M-V_kJ_per_mol": -89.7, "centre": "Si2", "centre's_charge": 1.71, "centre's_neighbours": [{"atoms": "Si2–N10", "group": "NH₂(Si), which leaves", "length_ang": 2.061, "bond_order": 0.4, "charge": -0.96, "hydrogen_bonds_accepted": 0}, {"atoms": "Si2–N1", "group": "NH₂", "length_ang": 1.697, "bond_order": 0.9, "charge": -1.01, "hydrogen_bonds_accepted": 0, "angle_from_the_leaving_atom": 87}, {"atoms": "Si2–N3", "group": "NH(Si)", "length_ang": 1.758, "bond_order": 0.73, "charge": -1.17, "hydrogen_bonds_accepted": 1, "angle_from_the_leaving_atom": 90}, {"atoms": "Si2–N11", "group": "NH₂(Si)", "length_ang": 1.891, "bond_order": 0.53, "charge": -0.96, "hydrogen_bonds_accepted": 0, "angle_from_the_leaving_atom": 86}, {"atoms": "Si2–O15", "group": "O(P)", "length_ang": 1.755, "bond_order": 0.56, "charge": -1.0, "hydrogen_bonds_accepted": 0, "angle_from_the_leaving_atom": 175}]}, {"point": "intermediate 3", "what": "an adduct", "molecules": "Si₄H₁₄N₇O⁺ + H₂PO₄⁻ + 3 H₂O", "free_energy_at_25_C_kJ_per_mol": {"PBE0-D3(BJ)": -19.1, "r²SCAN-D4": -18.6, "LC-ωPBE-D3(BJ)": -27.8, "ωB97M-V in C-PCM": 8.8}, "energy_without_thermal_terms_by_ωB97M-V_kJ_per_mol": -77.9, "note": "It's the same molecule as intermediate 1, but for its conformer and any protons away from the centre, with a like group named as the one that leaves. So no saddle need be crossed between them.", "centre": "Si2", "centre's_charge": 1.69, "centre's_neighbours": [{"atoms": "Si2–N10", "group": "NH(Si), which leaves", "length_ang": 1.766, "bond_order": 0.7, "charge": -1.17, "hydrogen_bonds_accepted": 1}, {"atoms": "Si2–N1", "group": "NH₂", "length_ang": 1.703, "bond_order": 0.88, "charge": -1.02, "hydrogen_bonds_accepted": 0, "angle_from_the_leaving_atom": 123}, {"atoms": "Si2–N3", "group": "NH₂(Si)", "length_ang": 2.073, "bond_order": 0.4, "charge": -0.95, "hydrogen_bonds_accepted": 0, "angle_from_the_leaving_atom": 90}, {"atoms": "Si2–N11", "group": "NH(Si)", "length_ang": 1.762, "bond_order": 0.7, "charge": -1.17, "hydrogen_bonds_accepted": 1, "angle_from_the_leaving_atom": 112}, {"atoms": "Si2–O12", "group": "OH₂", "length_ang": 1.867, "bond_order": 0.45, "charge": -0.72, "hydrogen_bonds_accepted": 0, "angle_from_the_leaving_atom": 94}], "imaginary_modes_counted_as_real_per_cm": ["48i"]}], "ways_into_side_wells": [{"from": "the reactants' complex", "to": "an adduct", "point": "saddle 3", "what": "Between the two ends of its descents, Si2–O15 forms.", "unstable_mode_per_cm": "100i", "that_mode_mostly_changes": ["Si2–O15"], "free_energy_at_25_C_kJ_per_mol": {"ωB97M-V": 14.5, "PBE0-D3(BJ)": 9.7, "r²SCAN-D4": 14.9, "LC-ωPBE-D3(BJ)": 3.8, "ωB97M-V in C-PCM": 28.4}, "energy_without_thermal_terms_by_ωB97M-V_kJ_per_mol": -49.3, "centre": "Si2", "centre's_charge": 1.7, "centre's_neighbours": [{"atoms": "Si2–N10", "group": "NH₂(Si), which leaves", "length_ang": 1.893, "bond_order": 0.53, "charge": -0.96, "hydrogen_bonds_accepted": 0}, {"atoms": "Si2–N1", "group": "NH₂", "length_ang": 1.682, "bond_order": 0.92, "charge": -1.01, "hydrogen_bonds_accepted": 0, "angle_from_the_leaving_atom": 98}, {"atoms": "Si2–N3", "group": "NH(Si)", "length_ang": 1.739, "bond_order": 0.76, "charge": -1.17, "hydrogen_bonds_accepted": 1, "angle_from_the_leaving_atom": 98}, {"atoms": "Si2–N11", "group": "NH(Si)", "length_ang": 1.755, "bond_order": 0.72, "charge": -1.17, "hydrogen_bonds_accepted": 1, "angle_from_the_leaving_atom": 99}, {"atoms": "Si2–O15", "group": "O(P)", "length_ang": 2.468, "bond_order": 0.16, "charge": -1.07, "hydrogen_bonds_accepted": 0, "angle_from_the_leaving_atom": 173}]}, {"from": "an adduct", "to": "intermediate 2", "point": "saddle 4", "what": "Between the two ends of its descents, H34 moves from O13 to N11.", "unstable_mode_per_cm": "785i", "that_mode_mostly_changes": ["N11–H34", "O13–H34"], "free_energy_at_25_C_kJ_per_mol": {"ωB97M-V": -12.6, "PBE0-D3(BJ)": -22.3, "r²SCAN-D4": -21.1, "LC-ωPBE-D3(BJ)": -28.7, "ωB97M-V in C-PCM": -0.3}, "energy_without_thermal_terms_by_ωB97M-V_kJ_per_mol": -68.5, "centre": "Si2", "centre's_charge": 1.7, "centre's_neighbours": [{"atoms": "Si2–N10", "group": "NH₂(Si), which leaves", "length_ang": 2.097, "bond_order": 0.37, "charge": -0.95, "hydrogen_bonds_accepted": 0}, {"atoms": "Si2–N1", "group": "NH₂", "length_ang": 1.7, "bond_order": 0.89, "charge": -1.01, "hydrogen_bonds_accepted": 0, "angle_from_the_leaving_atom": 86}, {"atoms": "Si2–N3", "group": "NH(Si)", "length_ang": 1.761, "bond_order": 0.72, "charge": -1.17, "hydrogen_bonds_accepted": 1, "angle_from_the_leaving_atom": 90}, {"atoms": "Si2–N11", "group": "NH(Si)", "length_ang": 1.821, "bond_order": 0.62, "charge": -1.1, "hydrogen_bonds_accepted": 1, "angle_from_the_leaving_atom": 88}, {"atoms": "Si2–O15", "group": "O(P)", "length_ang": 1.803, "bond_order": 0.51, "charge": -0.99, "hydrogen_bonds_accepted": 0, "angle_from_the_leaving_atom": 176}], "other_changing_bonds": [{"atoms": "N11–H34", "length_ang": 1.369, "bond_order": 0.35}, {"atoms": "O13–H34", "length_ang": 1.154, "bond_order": 0.48}]}], "net_reaction": {"about": "That bond's reaction with the neutral reagent, between separate molecules in the continuum with no explicit water, each at 1 mol/L but for water, which is pure. Against eight measured equilibria, ωB97M-V's net reactions are 28 kJ/mol (109%) too favourable for the four in which HF replaces a borate's OH, and 6 (47%) off on average for the rest.", "smiles": "N[Si]12N[SiH]3N[SiH](N[SiH](N3)N1)N2 + O >> N[SiH]1N[SiH]2N[SiH](N1)N[Si](N)(O)N2", "free_energy_at_25_C_kJ_per_mol": {"ωB97M-V": -81.3, "PBE0-D3(BJ)": -84.1, "r²SCAN-D4": -91.8, "LC-ωPBE-D3(BJ)": -79.4, "CCSD(T)": -81.8, "ωB97M-V in C-PCM": -83.7}, "energy_without_thermal_terms_by_ωB97M-V_kJ_per_mol": -112.5}, "other_saddles_or_held_points": {"about": "These are the structures' own B3LYP-D4 energies, with no thermal terms, above the reactants' complex. None is on the paths above.", "list": [{"between": ["an adduct", "an adduct"], "is_a_saddle": true, "energy_kJ_per_mol": -27.5, "changing_bonds_ang": ["O–H 1.42", "O–H 1.07", "O–H 1.22", "O–H 1.19"]}, {"between": ["intermediate 1", "an adduct"], "is_a_saddle": true, "energy_kJ_per_mol": 18.6, "changing_bonds_ang": ["N–H 1.21", "O–H 1.31"]}, {"between": ["the reactants' complex", "intermediate 3"], "is_a_saddle": true, "energy_kJ_per_mol": 34.8, "changing_bonds_ang": ["Si–O 2.38"]}, {"between": ["the reactants' complex", "an adduct"], "is_a_saddle": true, "energy_kJ_per_mol": 36.3, "changing_bonds_ang": ["Si–O 2.50"]}, {"between": ["intermediate 2", "an adduct"], "is_a_saddle": true, "energy_kJ_per_mol": 38.0, "changing_bonds_ang": ["Si–O 2.34"]}, {"between": ["an adduct", "an adduct"], "is_a_saddle": true, "energy_kJ_per_mol": 44.2, "changing_bonds_ang": ["N–H 2.95"]}]}, "starts_in_the_search": 9292, "doubts": ["Some of these results are doubtful; see the notes after them."], "series": ["SiR with three bridges to the cage Si₄(NH)₆, in which what changes is the group R on the centre", "Si(NH₂)–NH at a corner of the cage Si₄(NH)₆, whose other corners bear H with each etchant"], "structures_ang": {"the separate cluster": ["N 1.506 0.786 -2.602", "Si 0.681 0.281 -1.203", "N 1.225 1.241 0.159", "Si 0.375 0.942 1.651", "N 0.549 -0.749 2.038", "Si 0.028 -1.826 0.765", "N -1.650 -1.465 0.484", "Si -1.979 0.188 0.040", "N -1.327 1.165 1.329", "N -1.042 0.502 -1.391", "N 0.853 -1.385 -0.711", "H 1.248 0.408 -3.512", "H 2.505 0.980 -2.561", "H 1.333 2.236 -0.056", "H 0.850 1.814 2.743", "H 1.448 -1.011 2.452", "H 0.277 -3.238 1.115", "H -2.102 -2.154 -0.122", "H -3.419 0.436 -0.168", "H -1.909 1.176 2.172", "H -1.276 1.379 -1.864", "H 1.824 -1.706 -0.758"], "the reactants' complex": ["N 0.607 -1.626 -1.487", "Si 1.102 -0.475 -0.334", "N -0.401 0.432 0.162", "Si -0.110 1.623 1.553", "N 0.570 0.678 2.808", "Si 2.060 -0.159 2.426", "N 3.144 1.050 1.812", "Si 2.592 1.971 0.454", "N 1.078 2.689 0.920", "N 2.185 0.800 -0.794", "N 1.727 -1.217 1.075", "O 1.051 2.274 -3.003", "O -1.129 -3.450 -0.267", "P -2.505 -2.756 0.190", "O -3.330 -3.787 0.883", "O -3.248 -2.363 -1.172", "O -2.177 -1.487 0.954", "O -1.356 -1.485 3.538", "O -1.946 -0.778 -2.870", "O -1.459 1.788 -2.139", "H 1.326 -2.223 -1.898", "H -0.478 -2.818 -0.690", "H -0.822 0.942 -0.646", "H -1.404 2.248 1.854", "H -0.126 0.075 3.275", "H 2.575 -0.897 3.589", "H 3.610 1.597 2.541", "H 3.566 2.962 -0.025", "H 0.724 3.444 0.328", "H 3.013 0.432 -1.277", "H 1.312 -2.117 1.328", "H -2.146 -1.492 4.098", "H 1.384 3.182 -2.946", "H 1.483 1.795 -2.253", "H -1.122 -0.290 0.451", "H -1.871 0.187 -2.665", "H -1.698 -1.525 2.609", "H -0.597 2.102 -2.519", "H -2.757 -1.726 -1.771", "H -2.317 -0.830 -3.764", "H -2.054 2.551 -2.116", "H -0.055 -1.321 -2.210"], "saddle 1": ["N 1.479 -1.378 1.084", "Si 0.983 0.133 0.442", "N -0.628 0.163 -0.221", "Si -1.059 1.586 -1.147", "N -0.569 2.978 -0.210", "Si 1.126 3.080 0.232", "N 2.005 2.976 -1.267", "Si 1.657 1.619 -2.254", "N -0.029 1.553 -2.548", "N 1.957 0.171 -1.142", "N 1.477 1.631 1.127", "O -1.815 -4.040 1.101", "O -1.137 -2.052 -1.864", "P 0.161 -2.995 -1.961", "O 1.338 -2.169 -2.418", "O 0.428 -3.448 -0.430", "O -0.219 -4.212 -2.734", "O -2.471 -1.458 1.724", "O -0.395 0.043 2.717", "O -1.736 2.476 2.407", "H 1.187 -1.570 2.042", "H 2.477 -1.582 0.996", "H -1.345 -0.132 0.451", "H -2.488 1.598 -1.485", "H -0.941 3.857 -0.586", "H 1.438 4.296 0.995", "H 2.985 3.267 -1.241", "H 2.512 1.461 -3.435", "H -0.322 0.940 -3.313", "H 2.957 0.128 -0.903", "H 1.356 1.700 2.138", "H -1.033 -3.908 0.517", "H 1.750 -0.729 -1.666", "H -0.965 -1.231 -1.320", "H -2.477 -4.469 0.537", "H 0.819 -2.714 0.139", "H -2.286 -2.407 1.508", "H -3.293 -1.464 2.237", "H -1.133 -0.582 2.528", "H -0.836 0.923 2.717", "H -1.395 2.736 1.518", "H -1.520 3.221 2.987"], "intermediate 1": ["N 1.331 -1.401 1.097", "Si 0.686 0.154 0.664", "N -0.760 0.227 -0.360", "Si -1.005 1.635 -1.368", "N -0.584 3.028 -0.399", "Si 1.065 3.106 0.207", "N 2.082 2.956 -1.196", "Si 1.798 1.546 -2.135", "N 0.160 1.546 -2.650", "N 1.886 0.182 -0.939", "N 1.276 1.705 1.198", "O -2.279 -3.620 0.794", "O -1.082 -1.926 -2.071", "P 0.145 -2.961 -1.997", "O 1.426 -2.239 -2.321", "O 0.187 -3.387 -0.435", "O -0.234 -4.169 -2.788", "O -1.787 -2.006 2.905", "O -0.402 0.068 2.241", "O -1.943 2.246 2.070", "H 1.199 -1.701 2.063", "H 2.292 -1.605 0.825", "H -1.601 0.016 0.184", "H -2.390 1.694 -1.861", "H -0.899 3.910 -0.819", "H 1.318 4.348 0.955", "H 3.061 3.226 -1.079", "H 2.773 1.324 -3.212", "H -0.065 0.925 -3.431", "H 2.840 0.135 -0.561", "H 1.125 1.880 2.192", "H -1.428 -3.584 0.299", "H 1.741 -0.723 -1.447", "H -0.943 -1.126 -1.480", "H -2.932 -3.227 0.195", "H 0.596 -2.674 0.154", "H -1.983 -2.610 2.139", "H -1.318 -2.555 3.553", "H -0.936 -0.767 2.475", "H -1.019 0.855 2.300", "H -1.562 2.671 1.263", "H -1.832 2.898 2.779"], "saddle 2": ["N 0.376 -2.900 0.345", "Si 0.114 -1.261 -0.009", "N 1.462 -0.257 -0.528", "Si 1.358 0.858 -1.874", "N -0.120 1.743 -1.540", "Si -1.594 0.758 -1.521", "N -1.681 -0.056 -3.055", "Si -0.276 -0.939 -3.516", "N 1.135 0.052 -3.389", "N -0.109 -2.087 -2.175", "N -1.358 -0.412 -0.288", "O 2.418 -0.927 3.023", "O -0.212 1.530 2.350", "P 0.911 2.481 1.945", "O 2.152 1.571 1.475", "O 0.450 3.280 0.646", "O 1.393 3.451 2.964", "O -2.644 -1.284 2.935", "O -2.913 1.456 2.359", "O 0.129 -0.865 1.772", "H 0.439 -3.655 -0.328", "H 0.388 -3.232 1.305", "H 2.335 -0.793 -0.550", "H 2.548 1.723 -1.912", "H -0.218 2.511 -2.215", "H -2.779 1.596 -1.280", "H -2.167 0.443 -3.803", "H -0.390 -1.560 -4.847", "H 1.960 -0.190 -3.940", "H -0.907 -2.722 -2.086", "H -1.950 -0.294 0.535", "H 3.115 -1.501 2.668", "H 2.632 -0.033 2.693", "H 0.725 -2.671 -2.290", "H 1.916 0.882 0.781", "H 0.162 2.695 -0.130", "H -1.707 -1.403 2.704", "H -2.811 -0.336 2.727", "H -3.267 1.665 1.482", "H -1.938 1.607 2.290", "H 0.988 -1.064 2.265", "H -0.066 0.139 2.014"], "the products' complex": ["N 0.866 2.582 -1.172", "Si -0.396 1.444 -1.800", "N -1.452 0.977 -0.528", "Si -1.687 -0.726 -0.185", "N -1.608 -1.524 -1.734", "Si 0.002 -1.582 -2.393", "N 1.012 -2.504 -1.333", "Si 0.980 -2.248 0.351", "N -0.375 -1.303 0.771", "N 2.413 -1.229 0.880", "N 0.474 0.086 -2.335", "O -2.134 0.133 3.630", "O 1.762 1.425 1.049", "P 0.925 1.723 2.311", "O -0.438 2.444 1.772", "O 0.477 0.411 2.976", "O 1.552 2.715 3.253", "O -1.173 2.342 -2.918", "O -2.980 0.352 -3.570", "O 2.334 -1.336 3.747", "H 0.490 3.505 -0.920", "H 1.307 2.163 -0.278", "H -2.320 1.521 -0.499", "H -3.003 -0.890 0.450", "H -2.126 -2.405 -1.803", "H 0.057 -2.178 -3.737", "H 1.562 -3.278 -1.707", "H 1.181 -3.497 1.105", "H -0.218 -0.767 1.644", "H 3.267 -1.423 0.345", "H 1.436 0.266 -2.633", "H 1.611 -0.673 3.560", "H -2.605 0.789 3.096", "H 2.204 -0.189 0.823", "H -0.868 1.920 1.056", "H 1.880 -2.118 4.094", "H -1.902 1.825 -3.339", "H -1.178 0.268 3.400", "H -2.629 -0.374 -3.003", "H -2.945 0.001 -4.473", "H 2.622 -1.400 1.888", "H 1.624 2.753 -1.845"], "intermediate 2": ["N 0.793 1.251 1.625", "Si 0.504 -0.221 0.830", "N -1.006 -1.115 0.735", "Si -1.443 -2.027 -0.689", "N -0.013 -2.851 -1.266", "Si 1.324 -1.908 -1.770", "N 0.795 -0.683 -2.849", "Si -0.597 0.205 -2.355", "N -1.853 -0.887 -1.929", "N -0.046 0.908 -0.803", "N 1.837 -0.944 -0.300", "O 1.912 3.085 -1.251", "O 2.704 -2.896 1.427", "P 1.722 -2.534 2.519", "O 1.102 -1.124 2.212", "O 0.395 -3.468 2.360", "O 2.212 -2.597 3.932", "O 0.011 4.204 0.398", "O -2.302 2.794 -0.074", "O -3.169 0.631 1.291", "H 1.146 1.257 2.577", "H 0.605 2.179 1.265", "H -1.078 -1.712 1.564", "H -2.526 -2.971 -0.371", "H 0.206 -3.718 -0.768", "H 2.476 -2.688 -2.235", "H 0.881 -0.888 -3.847", "H -1.017 1.237 -3.313", "H -2.805 -0.516 -1.893", "H -0.805 1.516 -0.453", "H 2.479 -0.191 -0.582", "H 2.710 2.952 -0.718", "H 0.740 1.560 -0.982", "H 2.396 -1.607 0.295", "H 1.292 3.577 -0.660", "H 0.572 -4.406 2.534", "H -0.856 3.769 0.222", "H -0.164 5.157 0.371", "H -2.835 2.859 -0.879", "H -2.694 2.050 0.456", "H -2.407 0.016 1.124", "H -3.197 0.744 2.253"], "intermediate 3": ["N 0.433 -1.027 -2.616", "Si 0.295 -0.490 -1.006", "N 1.956 0.696 -1.369", "Si 2.637 1.780 -0.083", "N 2.962 0.715 1.224", "Si 1.619 -0.265 1.727", "N 0.344 0.894 2.091", "Si -0.138 1.957 0.773", "N 1.312 2.794 0.323", "N -0.633 0.939 -0.542", "N 1.113 -1.224 0.372", "O -1.152 -1.653 -0.802", "O -3.927 -1.658 3.140", "P -2.861 -1.017 2.122", "O -1.970 -2.097 1.550", "O -2.004 -0.090 3.094", "O -3.654 -0.206 1.140", "O -0.563 2.683 -2.849", "O 3.553 -2.299 -0.756", "O -3.524 -0.793 -1.487", "H -0.171 -1.749 -2.995", "H -3.536 -2.243 3.810", "H 1.707 1.253 -2.195", "H 3.816 2.496 -0.589", "H 3.884 0.274 1.228", "H 1.940 -1.113 2.885", "H 0.594 1.441 2.924", "H -1.219 2.870 1.174", "H 1.210 3.653 -0.222", "H -1.637 0.751 -0.506", "H 0.689 -2.108 0.660", "H -0.594 2.087 -2.063", "H -1.441 -1.856 0.168", "H -2.018 -1.389 -1.245", "H 2.674 0.036 -1.689", "H 3.268 -2.821 -1.520", "H 0.198 3.259 -2.681", "H -4.174 -1.476 -1.712", "H -1.118 0.209 2.709", "H 2.714 -1.959 -0.365", "H -3.678 -0.583 -0.525", "H 1.093 -0.672 -3.299"], "saddle 3": ["N 0.854 1.253 1.526", "Si 0.449 -0.014 0.497", "N -0.971 -1.005 0.661", "Si -1.422 -2.023 -0.698", "N -0.004 -2.861 -1.259", "Si 1.349 -1.872 -1.699", "N 0.786 -0.746 -2.898", "Si -0.619 0.150 -2.490", "N -1.858 -0.920 -1.970", "N -0.111 1.029 -0.980", "N 1.742 -0.906 -0.286", "O 1.771 3.187 -1.369", "O 2.758 -2.650 1.572", "P 1.635 -2.542 2.710", "O 0.985 -1.188 2.600", "O 0.478 -3.581 2.244", "O 2.227 -2.982 4.007", "O 0.033 4.193 0.512", "O -2.256 2.783 -0.088", "O -3.171 0.665 1.308", "H 1.134 1.093 2.487", "H 0.682 2.229 1.296", "H -0.910 -1.529 1.538", "H -2.505 -2.939 -0.312", "H 0.223 -3.698 -0.715", "H 2.508 -2.650 -2.165", "H 0.833 -1.064 -3.869", "H -1.059 1.121 -3.500", "H -2.802 -0.531 -1.901", "H -0.901 1.639 -0.679", "H 2.562 -0.307 -0.431", "H 2.617 3.008 -0.932", "H 0.658 1.700 -1.199", "H 2.487 -2.047 0.813", "H 1.227 3.655 -0.691", "H 0.737 -4.513 2.331", "H -0.846 3.791 0.319", "H -0.130 5.142 0.622", "H -2.907 3.026 -0.762", "H -2.680 2.077 0.468", "H -2.406 0.062 1.113", "H -3.174 0.766 2.272"], "saddle 4": ["N 0.793 1.200 1.620", "Si 0.485 -0.262 0.809", "N -1.050 -1.120 0.717", "Si -1.482 -2.030 -0.715", "N -0.062 -2.859 -1.295", "Si 1.298 -1.886 -1.725", "N 0.769 -0.681 -2.846", "Si -0.622 0.211 -2.367", "N -1.888 -0.877 -1.948", "N -0.091 0.928 -0.818", "N 1.763 -1.007 -0.255", "O 1.923 3.102 -1.228", "O 2.790 -2.625 1.367", "P 1.787 -2.475 2.548", "O 0.994 -1.175 2.278", "O 0.651 -3.605 2.362", "O 2.409 -2.560 3.893", "O 0.016 4.159 0.450", "O -2.404 2.990 -0.099", "O -3.157 0.711 1.150", "H 1.111 1.195 2.583", "H 0.607 2.133 1.267", "H -1.162 -1.691 1.558", "H -2.578 -2.960 -0.400", "H 0.149 -3.727 -0.797", "H 2.431 -2.676 -2.231", "H 0.816 -0.941 -3.834", "H -1.045 1.231 -3.339", "H -2.832 -0.490 -1.892", "H -0.842 1.533 -0.458", "H 2.477 -0.300 -0.465", "H 2.708 2.929 -0.687", "H 0.704 1.569 -0.986", "H 2.413 -1.908 0.544", "H 1.297 3.569 -0.623", "H 0.939 -4.496 2.619", "H -0.871 3.782 0.233", "H -0.113 5.117 0.508", "H -2.757 2.932 -0.999", "H -2.727 2.177 0.370", "H -2.405 0.070 1.023", "H -3.243 0.812 2.110"]}, "notes_on_the_results": {"doubts": ["By ωB97M-V, the way into intermediate 2 is within 4 kJ/mol of the highest top still to be crossed, so it's uncertain whether that minimum is reached. With it the barrier is 33 kJ/mol."]}, "run_times": ["search by a learned potential (OrbMol-v2) plus a model of solvation (42 atoms): 1,387 s on 32 vCPUs (Intel Xeon).", "convergence of saddles, with the descents to their ends, by B3LYP-D4 in C-PCM water, in PySCF, 10 runs (42 atoms): 621 to 3,904 s each on 32 vCPUs (AMD EPYC, Intel Xeon).", "relaxation of the lowest candidates by B3LYP-D4 in C-PCM water, in PySCF, 5 runs (42 atoms): 587 to 1,698 s each on 32 vCPUs (AMD EPYC, Intel Xeon).", "vibrations by B3LYP-D4 in C-PCM water, in PySCF, 27 runs (42 atoms): 838 to 3,127 s each on 32 vCPUs (AMD EPYC, Intel Xeon).", "def2-TZVPD single points in PySCF, in four functionals in SMD water, and in ωB97M-V also in C-PCM and a vacuum, 12 runs (42 atoms): 1,168 to 2,086 s each on 16 vCPUs (AMD EPYC, Intel Xeon).", "search by a learned potential (OrbMol-v2) plus a model of solvation, 4 runs (20 to 25 atoms): 84 to 636 s each on 16 vCPUs (AMD EPYC, Intel Xeon).", "relaxation of the lowest candidates by B3LYP-D4 in C-PCM water, in PySCF, 4 runs (20 to 25 atoms): 146 to 384 s each on 8 vCPUs (AMD EPYC).", "vibrations by B3LYP-D4 in C-PCM water, in PySCF, 4 runs (20 to 25 atoms): 343 to 1,390 s each on 16 vCPUs (AMD EPYC, Intel Xeon).", "def2-TZVPD single points in PySCF, in four functionals in SMD water, and in ωB97M-V also in C-PCM and a vacuum, 5 runs (3 to 25 atoms): 18 to 1,050 s each on 4 vCPUs (AMD EPYC, Intel Xeon).", "search by a learned potential (OrbMol-v2) plus a model of solvation (3 atoms): 10 s on 4 vCPUs (AMD EPYC).", "relaxation of the lowest candidates by B3LYP-D4 in C-PCM water, in PySCF (3 atoms): 17 s on 4 vCPUs (AMD EPYC).", "vibrations by B3LYP-D4 in C-PCM water, in PySCF (3 atoms): 7 s on 4 vCPUs (AMD EPYC)."]}